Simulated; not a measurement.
{"series": "dissociative adsorption, as the strain changes (reaction: SiH₂Cl₂(g) → SiH₂Cl* + Cl*; crystal: Si₀.₅Ge₀.₅; face: (001)-2×1; cover of the other sites: H; at the two atoms of one dimer (bare Si and bare Si))", "what_changes": "the strain", "about": "These values are gathered from the members' own records, and the series may have further members that aren't given here. A pair of members is compared in the methods that have both. The methods disagree on it if two put it in opposite orders, each by more than any stated margin, and it's otherwise too close to tell if one is within that margin. Signs are counted likewise. A percentage is null where the mean size is within the margin. Agreement between methods doesn't show that they're right.", "quantities": [{"quantity": "the barrier from the lowest earlier minimum on the surface to the saddle, in eV", "methods_and_checks": ["Plane-wave PAW DFT on slabs in the DFT code, with no zero-point terms. A learned potential proposed the structures, r²SCAN+rVV10 converged them, and any other method is a single point on those. This sort of step missed our check against measurements. Against 3 measured activation energies of hydrides' and HCl's sticking on Si(001) and Ge(001), with zero-point terms added and the lowest of our mechanisms for each, r²SCAN+rVV10 was off by 0.33 eV on average (98% of their mean size), and too low in each. On the same structures the error was 0.26 eV (77%) in HSE06-D3(BJ), 0.21 eV (62%) in rev-vdW-DF2, 0.19 eV (57%) in RPBE. An apparent activation energy of sticking is only a rough measure of the saddle's energy from the gas. RPBE has no dispersion term, so can put a state that dispersion binds, as it does a large adsorbed molecule, far too high. The methods' agreement is therefore also counted without it."], "members": [{"member": "that of growth on Si", "r²SCAN+rVV10": 0.07, "HSE06-D3(BJ)": 0.04, "rev-vdW-DF2": 0.12, "RPBE": 0.11, "ωB97M-V": 0.13}, {"member": "none", "r²SCAN+rVV10": 0.11, "HSE06-D3(BJ)": 0.1, "rev-vdW-DF2": 0.14, "RPBE": 0.0, "ωB97M-V": 0.12}], "agreement": {"margin": 0.03, "all methods but RPBE": {"on_each_member's_sign": {"agree": 2, "disagree": 0}, "on_each_pair's_order": {"agree": 0, "disagree": 0, "too_close_to_tell": 1}}, "all methods": {"on_each_member's_sign": {"agree": 1, "disagree": 0, "too_close_to_tell": 1}, "on_each_pair's_order": {"agree": 0, "disagree": 1}}, "HSE06-D3(BJ) against r²SCAN+rVV10": {"on_each_member's_sign": {"agree": 2, "disagree": 0}, "on_each_pair's_order": {"agree": 1, "disagree": 0}, "mean_difference": -0.02, "mean_absolute_difference_as_percent_of_the_mean_size": 22.2, "mean_absolute_difference_in_changes_between_members_as_percent_of_their_mean_size": 50.0}, "rev-vdW-DF2 against r²SCAN+rVV10": {"on_each_member's_sign": {"agree": 2, "disagree": 0}, "on_each_pair's_order": {"agree": 0, "disagree": 0, "too_close_to_tell": 1}, "mean_difference": 0.04, "mean_absolute_difference_as_percent_of_the_mean_size": 44.4, "mean_absolute_difference_in_changes_between_members_as_percent_of_their_mean_size": 50.0}, "ωB97M-V against r²SCAN+rVV10": {"on_each_member's_sign": {"agree": 2, "disagree": 0}, "on_each_pair's_order": {"agree": 0, "disagree": 0, "too_close_to_tell": 1}, "mean_difference": 0.035, "mean_absolute_difference_as_percent_of_the_mean_size": 38.9, "mean_absolute_difference_in_changes_between_members_as_percent_of_their_mean_size": 125.0}, "RPBE against r²SCAN+rVV10": {"on_each_member's_sign": {"agree": 1, "disagree": 0, "too_close_to_tell": 1}, "on_each_pair's_order": {"agree": 0, "disagree": 1}, "mean_difference": -0.035, "mean_absolute_difference_as_percent_of_the_mean_size": 83.3, "mean_absolute_difference_in_changes_between_members_as_percent_of_their_mean_size": 375.0}}}, {"quantity": "the largest rise on the whole way from the reactants to the products, any desorption included, in eV", "methods_and_checks": ["Plane-wave PAW DFT on slabs in the DFT code, with no zero-point terms. A learned potential proposed the structures, r²SCAN+rVV10 converged them, and any other method is a single point on those. This sort of step missed our check against measurements. Against 3 measured activation energies of hydrides' and HCl's sticking on Si(001) and Ge(001), with zero-point terms added and the lowest of our mechanisms for each, r²SCAN+rVV10 was off by 0.33 eV on average (98% of their mean size), and too low in each. On the same structures the error was 0.26 eV (77%) in HSE06-D3(BJ), 0.21 eV (62%) in rev-vdW-DF2, 0.19 eV (57%) in RPBE. An apparent activation energy of sticking is only a rough measure of the saddle's energy from the gas. RPBE has no dispersion term, so can put a state that dispersion binds, as it does a large adsorbed molecule, far too high. The methods' agreement is therefore also counted without it."], "members": [{"member": "that of growth on Si", "r²SCAN+rVV10": 0.07, "HSE06-D3(BJ)": 0.04, "rev-vdW-DF2": 0.12, "RPBE": 0.26, "ωB97M-V": 0.13}, {"member": "none", "r²SCAN+rVV10": 0.11, "HSE06-D3(BJ)": 0.1, "rev-vdW-DF2": 0.14, "RPBE": 0.25, "ωB97M-V": 0.12}], "agreement": {"margin": 0.03, "all methods but RPBE": {"on_each_member's_sign": {"agree": 2, "disagree": 0}, "on_each_pair's_order": {"agree": 0, "disagree": 0, "too_close_to_tell": 1}}, "all methods": {"on_each_member's_sign": {"agree": 2, "disagree": 0}, "on_each_pair's_order": {"agree": 0, "disagree": 0, "too_close_to_tell": 1}}, "HSE06-D3(BJ) against r²SCAN+rVV10": {"on_each_member's_sign": {"agree": 2, "disagree": 0}, "on_each_pair's_order": {"agree": 1, "disagree": 0}, "mean_difference": -0.02, "mean_absolute_difference_as_percent_of_the_mean_size": 22.2, "mean_absolute_difference_in_changes_between_members_as_percent_of_their_mean_size": 50.0}, "rev-vdW-DF2 against r²SCAN+rVV10": {"on_each_member's_sign": {"agree": 2, "disagree": 0}, "on_each_pair's_order": {"agree": 0, "disagree": 0, "too_close_to_tell": 1}, "mean_difference": 0.04, "mean_absolute_difference_as_percent_of_the_mean_size": 44.4, "mean_absolute_difference_in_changes_between_members_as_percent_of_their_mean_size": 50.0}, "ωB97M-V against r²SCAN+rVV10": {"on_each_member's_sign": {"agree": 2, "disagree": 0}, "on_each_pair's_order": {"agree": 0, "disagree": 0, "too_close_to_tell": 1}, "mean_difference": 0.035, "mean_absolute_difference_as_percent_of_the_mean_size": 38.9, "mean_absolute_difference_in_changes_between_members_as_percent_of_their_mean_size": 125.0}, "RPBE against r²SCAN+rVV10": {"on_each_member's_sign": {"agree": 2, "disagree": 0}, "on_each_pair's_order": {"agree": 0, "disagree": 0, "too_close_to_tell": 1}, "mean_difference": 0.165, "mean_absolute_difference_as_percent_of_the_mean_size": 183.3, "mean_absolute_difference_in_changes_between_members_as_percent_of_their_mean_size": 125.0}}}, {"quantity": "the saddle's energy from the gas, in eV", "methods_and_checks": ["Plane-wave PAW DFT on slabs in the DFT code, with no zero-point terms. A learned potential proposed the structures, r²SCAN+rVV10 converged them, and any other method is a single point on those. This sort of step missed our check against measurements. Against 3 measured activation energies of hydrides' and HCl's sticking on Si(001) and Ge(001), with zero-point terms added and the lowest of our mechanisms for each, r²SCAN+rVV10 was off by 0.33 eV on average (98% of their mean size), and too low in each. On the same structures the error was 0.26 eV (77%) in HSE06-D3(BJ), 0.21 eV (62%) in rev-vdW-DF2, 0.19 eV (57%) in RPBE. An apparent activation energy of sticking is only a rough measure of the saddle's energy from the gas. RPBE has no dispersion term, so can put a state that dispersion binds, as it does a large adsorbed molecule, far too high. The methods' agreement is therefore also counted without it."], "members": [{"member": "that of growth on Si", "r²SCAN+rVV10": -0.32, "HSE06-D3(BJ)": -0.5, "rev-vdW-DF2": -0.25, "RPBE": 0.26, "ωB97M-V": -0.4}, {"member": "none", "r²SCAN+rVV10": -0.28, "HSE06-D3(BJ)": -0.46, "rev-vdW-DF2": -0.25, "RPBE": 0.25, "ωB97M-V": -0.39}], "agreement": {"margin": 0.03, "all methods but RPBE": {"on_each_member's_sign": {"agree": 2, "disagree": 0}, "on_each_pair's_order": {"agree": 0, "disagree": 0, "too_close_to_tell": 1}}, "all methods": {"on_each_member's_sign": {"agree": 0, "disagree": 2}, "on_each_pair's_order": {"agree": 0, "disagree": 0, "too_close_to_tell": 1}}, "HSE06-D3(BJ) against r²SCAN+rVV10": {"on_each_member's_sign": {"agree": 2, "disagree": 0}, "on_each_pair's_order": {"agree": 1, "disagree": 0}, "mean_difference": -0.18, "mean_absolute_difference_as_percent_of_the_mean_size": 60.0, "mean_absolute_difference_in_changes_between_members_as_percent_of_their_mean_size": 0.0}, "rev-vdW-DF2 against r²SCAN+rVV10": {"on_each_member's_sign": {"agree": 2, "disagree": 0}, "on_each_pair's_order": {"agree": 0, "disagree": 0, "too_close_to_tell": 1}, "mean_difference": 0.05, "mean_absolute_difference_as_percent_of_the_mean_size": 16.7, "mean_absolute_difference_in_changes_between_members_as_percent_of_their_mean_size": 100.0}, "ωB97M-V against r²SCAN+rVV10": {"on_each_member's_sign": {"agree": 2, "disagree": 0}, "on_each_pair's_order": {"agree": 0, "disagree": 0, "too_close_to_tell": 1}, "mean_difference": -0.095, "mean_absolute_difference_as_percent_of_the_mean_size": 31.7, "mean_absolute_difference_in_changes_between_members_as_percent_of_their_mean_size": 75.0}, "RPBE against r²SCAN+rVV10": {"on_each_member's_sign": {"agree": 0, "disagree": 2}, "on_each_pair's_order": {"agree": 0, "disagree": 0, "too_close_to_tell": 1}, "mean_difference": 0.555, "mean_absolute_difference_as_percent_of_the_mean_size": 185.0, "mean_absolute_difference_in_changes_between_members_as_percent_of_their_mean_size": 125.0}}}, {"quantity": "the adsorption energy, in eV", "methods_and_checks": ["Plane-wave PAW DFT on slabs in the DFT code, with no zero-point terms. A learned potential proposed the structures, r²SCAN+rVV10 converged them, and any other method is a single point on those. This sort of step missed our check against measurements. Against 3 measured activation energies of hydrides' and HCl's sticking on Si(001) and Ge(001), with zero-point terms added and the lowest of our mechanisms for each, r²SCAN+rVV10 was off by 0.33 eV on average (98% of their mean size), and too low in each. On the same structures the error was 0.26 eV (77%) in HSE06-D3(BJ), 0.21 eV (62%) in rev-vdW-DF2, 0.19 eV (57%) in RPBE. An apparent activation energy of sticking is only a rough measure of the saddle's energy from the gas. RPBE has no dispersion term, so can put a state that dispersion binds, as it does a large adsorbed molecule, far too high. The methods' agreement is therefore also counted without it."], "members": [{"member": "that of growth on Si", "r²SCAN+rVV10": -0.39, "HSE06-D3(BJ)": -0.53, "rev-vdW-DF2": -0.37, "RPBE": 0.15, "ωB97M-V": -0.53}, {"member": "none", "r²SCAN+rVV10": -0.39, "HSE06-D3(BJ)": -0.56, "rev-vdW-DF2": -0.39, "RPBE": 0.25, "ωB97M-V": -0.51}], "agreement": {"margin": 0.03, "all methods but RPBE": {"on_each_member's_sign": {"agree": 2, "disagree": 0}, "on_each_pair's_order": {"agree": 0, "disagree": 0, "too_close_to_tell": 1}}, "all methods": {"on_each_member's_sign": {"agree": 0, "disagree": 2}, "on_each_pair's_order": {"agree": 0, "disagree": 0, "too_close_to_tell": 1}}, "HSE06-D3(BJ) against r²SCAN+rVV10": {"on_each_member's_sign": {"agree": 2, "disagree": 0}, "on_each_pair's_order": {"agree": 0, "disagree": 0, "too_close_to_tell": 1}, "mean_difference": -0.155, "mean_absolute_difference_as_percent_of_the_mean_size": 39.7, "mean_absolute_difference_in_changes_between_members_as_percent_of_their_mean_size": null}, "rev-vdW-DF2 against r²SCAN+rVV10": {"on_each_member's_sign": {"agree": 2, "disagree": 0}, "on_each_pair's_order": {"agree": 0, "disagree": 0, "too_close_to_tell": 1}, "mean_difference": 0.01, "mean_absolute_difference_as_percent_of_the_mean_size": 2.6, "mean_absolute_difference_in_changes_between_members_as_percent_of_their_mean_size": null}, "ωB97M-V against r²SCAN+rVV10": {"on_each_member's_sign": {"agree": 2, "disagree": 0}, "on_each_pair's_order": {"agree": 0, "disagree": 0, "too_close_to_tell": 1}, "mean_difference": -0.13, "mean_absolute_difference_as_percent_of_the_mean_size": 33.3, "mean_absolute_difference_in_changes_between_members_as_percent_of_their_mean_size": null}, "RPBE against r²SCAN+rVV10": {"on_each_member's_sign": {"agree": 0, "disagree": 2}, "on_each_pair's_order": {"agree": 0, "disagree": 0, "too_close_to_tell": 1}, "mean_difference": 0.59, "mean_absolute_difference_as_percent_of_the_mean_size": 151.3, "mean_absolute_difference_in_changes_between_members_as_percent_of_their_mean_size": null}}}, {"quantity": "the reaction energy, in eV", "methods_and_checks": ["Plane-wave PAW DFT on slabs in the DFT code, with no zero-point terms. A learned potential proposed the structures, r²SCAN+rVV10 converged them, and any other method is a single point on those. This sort of step missed our check against measurements. Against 3 measured activation energies of hydrides' and HCl's sticking on Si(001) and Ge(001), with zero-point terms added and the lowest of our mechanisms for each, r²SCAN+rVV10 was off by 0.33 eV on average (98% of their mean size), and too low in each. On the same structures the error was 0.26 eV (77%) in HSE06-D3(BJ), 0.21 eV (62%) in rev-vdW-DF2, 0.19 eV (57%) in RPBE. An apparent activation energy of sticking is only a rough measure of the saddle's energy from the gas. RPBE has no dispersion term, so can put a state that dispersion binds, as it does a large adsorbed molecule, far too high. The methods' agreement is therefore also counted without it."], "members": [{"member": "that of growth on Si", "r²SCAN+rVV10": -2.38, "HSE06-D3(BJ)": -2.56, "rev-vdW-DF2": -2.15, "RPBE": -1.57, "ωB97M-V": -2.49}, {"member": "none", "note": "In RPBE another of its products lies lower.", "r²SCAN+rVV10": -2.41, "HSE06-D3(BJ)": -2.59, "rev-vdW-DF2": -2.19, "RPBE": -1.57, "ωB97M-V": -2.56}], "agreement": {"margin": 0.03, "all methods but RPBE": {"on_each_member's_sign": {"agree": 2, "disagree": 0}, "on_each_pair's_order": {"agree": 0, "disagree": 0, "too_close_to_tell": 1}}, "all methods": {"on_each_member's_sign": {"agree": 2, "disagree": 0}, "on_each_pair's_order": {"agree": 0, "disagree": 0, "too_close_to_tell": 1}}, "HSE06-D3(BJ) against r²SCAN+rVV10": {"on_each_member's_sign": {"agree": 2, "disagree": 0}, "on_each_pair's_order": {"agree": 0, "disagree": 0, "too_close_to_tell": 1}, "mean_difference": -0.18, "mean_absolute_difference_as_percent_of_the_mean_size": 7.5, "mean_absolute_difference_in_changes_between_members_as_percent_of_their_mean_size": 0.0}, "rev-vdW-DF2 against r²SCAN+rVV10": {"on_each_member's_sign": {"agree": 2, "disagree": 0}, "on_each_pair's_order": {"agree": 0, "disagree": 0, "too_close_to_tell": 1}, "mean_difference": 0.225, "mean_absolute_difference_as_percent_of_the_mean_size": 9.4, "mean_absolute_difference_in_changes_between_members_as_percent_of_their_mean_size": 33.3}, "ωB97M-V against r²SCAN+rVV10": {"on_each_member's_sign": {"agree": 2, "disagree": 0}, "on_each_pair's_order": {"agree": 0, "disagree": 0, "too_close_to_tell": 1}, "mean_difference": -0.13, "mean_absolute_difference_as_percent_of_the_mean_size": 5.4, "mean_absolute_difference_in_changes_between_members_as_percent_of_their_mean_size": 133.3}, "RPBE against r²SCAN+rVV10": {"on_each_member's_sign": {"agree": 2, "disagree": 0}, "on_each_pair's_order": {"agree": 0, "disagree": 0, "too_close_to_tell": 1}, "mean_difference": 0.825, "mean_absolute_difference_as_percent_of_the_mean_size": 34.4, "mean_absolute_difference_in_changes_between_members_as_percent_of_their_mean_size": 100.0}}}]}